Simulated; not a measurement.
{"formula": "C15H16Cl4S2Sn", "space_group": "C2/c", "property": "spin–orbit splittings at the band edges", "method": {"name": "r²SCAN with spin–orbit coupling", "program": "dft", "known_error": "In our tests on 11 semiconductors with no atom heavier than tellurium, r²SCAN's split-off energies were typically 5% under the measured ones (in Carrier and Wei, arXiv:cond-mat/0403409), while its gaps are usually too narrow, and its spin splittings have had only one test against measurement (Sakano et al., arXiv:1205.3005)."}, "notes": ["The bands, and so the gap, were made self-consistent with spin–orbit coupling, with no atom moved.", "The crystal has an inversion, which with time reversal keeps every level twofold, so no band's spins are split.", "Coordinates of k are in the reciprocal axes of the conventional cell."], "caution": "The crystal's structure or ground state is in some doubt; see the notes after the results.", "values": {"r²SCAN_gap_without_the_coupling_eV": 1.98, "r²SCAN_gap_with_the_coupling_eV": 1.98, "valence_top_at": "Γ", "conduction_bottom_at": "zone-boundary point k = (0, 1, 0)", "valence_spin_splitting_meV": 0, "valence_spin_splitting_coefficient_α_eV_Å": 0, "conduction_spin_splitting_meV": 0, "conduction_spin_splitting_coefficient_α_eV_Å": 0}, "structure": {"cell": {"a": 7.747, "b": 13.724, "c": 17.441, "beta": 92.92}, "sites": [["Sn", "4e", 0, 0.0418, 0.25], ["C", "4e", 0, 0.3422, 0.25], ["C", "8f", -0.0006, 0.385, 0.0221], ["C", "8f", 0.0387, 0.3397, 0.9539], ["C", "8f", 0.0912, 0.3181, 0.6014], ["C", "8f", 0.1466, 0.283, 0.288], ["C", "8f", 0.1711, 0.4089, 0.4645], ["C", "8f", 0.1973, 0.1147, 0.4819], ["C", "8f", 0.2383, 0.1601, 0.4136], ["H", "8f", 0.057, 0.3899, 0.208], ["H", "8f", 0.0585, 0.2845, 0.6548], ["H", "8f", 0.0639, 0.0985, 0.4932], ["H", "8f", 0.1021, 0.4037, 0.0641], ["H", "8f", 0.1716, 0.3223, 0.9425], ["H", "8f", 0.2023, 0.4466, 0.4124], ["H", "8f", 0.224, 0.2461, 0.2462], ["H", "8f", 0.2319, 0.3296, 0.3236], ["S", "8f", 0.0604, 0.1916, 0.3512], ["Cl", "8f", 0.0711, 0.0759, 0.8489], ["Cl", "8f", 0.2053, 0.4401, 0.7854]], "relaxed_in": "r²SCAN+rVV10", "starting_structure": "a measured one from the Crystallography Open Database"}, "ground_state": {"method": "r²SCAN+rVV10", "program": "dft", "energy_above_hull_meV_per_atom": 102, "magnetic_order": "none"}, "notes_on_the_results": {"notes": ["Without the coupling, neither edge is a threefold level that lies clear of the other bands, so no split-off energy is given.", "The remaining notes are on the crystal's structure and ground state.", "In our tests on crystals of molecules, so narrow a gap in r²SCAN+rVV10 was typically 25 to 40% narrower than HSE06's, which may itself be too narrow."]}, "run_times": {"this_property": ["r²SCAN single point, 2 runs (76 atoms): 10 s (12 k-points) and 11 s (50 k-points) on 16 vCPUs.", "r²SCAN single point with band energies, 3 runs (76 atoms, 12 k-points): from 19 s (bands at 10 k-points) to 69 s (bands at 60 k-points) on 16 vCPUs (Intel Xeon), summing to 1.9 min.", "r²SCAN+SOC single point with band energies (76 atoms, 12 k-points, with a search for the band edges over many further k-points): 55 s on 16 vCPUs (Intel Xeon).", "Together these used 50 vCPU-minutes."]}}